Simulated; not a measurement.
{"formula": "SrCu3O4", "space_group": "Cmmm", "property": "Raman spectrum", "method": {"name": "harmonic modes at Γ, from force constants by displacements in r²SCAN", "program": "The DFT code, with our own scripts for the modes and their symmetries", "known_error": "In our tests on 11 magnets with a gap, ten of them with a U, half of 62 measured Raman lines were met within 1.2%, and nine in ten within 3.8%."}, "notes": ["Only a few kinds of bond are examined in naming a mode's motion, so it may also stretch others.", "Scattering by magnons is left out.", "The remaining notes are on the crystal's structure and ground state.", "r²SCAN can choose the wrong magnetic order, or give one to a crystal that really has none."], "caution": "The crystal's structure or ground state is in some doubt; see the notes after the results.", "structure": {"cell": {"a": 5.469, "b": 10.918, "c": 3.56}, "sites": [["Sr", "2a", 0, 0, 0], ["Cu", "2c", 0.5, 0, 0.5], ["Cu", "4j", 0, 0.249, 0.5], ["O", "8q", 0.2525, 0.126, 0.5]], "relaxed_in": "r²SCAN", "starting_structure": "a calculated one, made by putting other elements into a structure from the Materials Project or the Crystallography Open Database and relaxing it with the learned potential PET-OMat"}, "values": {"lines_allowed_by_symmetry": 9, "strongest_line_cm-1": null, "strongest_line_percent_of_area": null, "strongest_line_efficiency_1e-9_per_cm_per_sr": null, "total_efficiency_1e-9_per_cm_per_sr": null, "lines": [{"frequency_cm-1": 123, "symmetry": "B3g", "kinetic_energy_and_motion": "Cu 90%"}, {"frequency_cm-1": 147, "symmetry": "B3g", "kinetic_energy_and_motion": "O 90%"}, {"frequency_cm-1": 183, "symmetry": "B2g", "kinetic_energy_and_motion": "O 100%"}, {"frequency_cm-1": 239, "symmetry": "Ag", "kinetic_energy_and_motion": "Cu 92%"}, {"frequency_cm-1": 290, "symmetry": "B1g", "kinetic_energy_and_motion": "Cu 69%, O 31%"}, {"frequency_cm-1": 382, "symmetry": "B1g", "kinetic_energy_and_motion": "O 88%; stretches Cu–O"}, {"frequency_cm-1": 505, "symmetry": "B1g", "kinetic_energy_and_motion": "O 81%, Cu 19%; stretches Cu–O"}, {"frequency_cm-1": 559, "symmetry": "Ag", "kinetic_energy_and_motion": "O 96%; stretches Cu–O"}, {"frequency_cm-1": 603, "symmetry": "Ag", "kinetic_energy_and_motion": "O 96%; stretches Cu–O"}], "optical_modes_by_where_symmetry_allows_them": {"Raman": "3Ag + 3B1g + B2g + 2B3g", "infrared": "3B1u + 4B2u + 4B3u", "neither Raman nor infrared": "Au"}}, "ground_state": {"method": "r²SCAN", "program": "dft", "energy_above_hull_meV_per_atom": 27, "magnetic_order": "antiferromagnetic"}, "notes_on_the_results": {"notes": ["The lines' areas aren't calculated. The DFT code gives a magnet's only in a GGA, and in PBEsol without a U this one has no gap, or almost none.", "A separate calculation of its harmonic spectrum, by frozen waves, found no imaginary mode at its own wavevectors.", "The remaining notes are on the crystal's structure and ground state.", "Without a U, the gap in r²SCAN of a compound with moments on an open d shell can be several times too narrow."]}, "run_times": {"this_property": ["r²SCAN finite-difference Γ-point phonons with their ground state (16 atoms, 120 k-points, spin-polarised): 10 min on 16 vCPUs (AMD EPYC).", "PBEsol single point (16 atoms, 72 k-points, spin-polarised): 18 s on 4 vCPUs (AMD EPYC).", "Together these used 2.8 vCPU-hours."]}}